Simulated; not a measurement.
{"material": "amorphous SiO₂/largely crystalline HfO₂ with an oxide layer of 75% Rb and 25% Y", "family": "dipole layers between amorphous silica and largely crystalline hafnia", "design": {"dopant": "Rb", "codopant": "Y", "share": 25}, "added_cations_1e14_per_cm2": {"Rb": 5.44, "Y": 1.81}, "method": "Learned potentials made this structure. NEP89 quenched the two films, and PET-MAD relaxed them, and then, with every mass set to 25 u, melted the middle of the stack at 5000 K, held it at 3200 K for 4.5 ps, cooled it to 1400 K in 9 ps and then to 100 K, and relaxed it. r²SCAN at 500 eV (PAW, Γ point, dipole correction) then relaxed it for up to 12 steps, towards 0.12 eV/Å. Atoms tagged 0 stayed where the potentials put them, and those tagged 2 moved as one body. The undoped stacks' and crystalline oxides' values were calculated beforehand in the DFT code, with the same PAW files. A threshold shift is the vacuum step of a blank, which is the same stack with a layer of HfO₂, less this stack's.", "check_against_measurements": "This method missed its check: for six elements, differences between mean shifts were 0.32 V off, where 0.25 was allowed and predicting no change gives 0.44. That supports a large change's direction, and not its size. The other quantities are unchecked. No measured shift was compared for Rb. Measured with Y alone, in other stacks: −0.14 V for 0.1 nm of its oxide, and −0.22 V for 0.7 nm (Zheng et al., IEEE Transactions on Electron Devices, 2022).", "limits": "There is no silicon channel, gate metal or fixed charge, and the layer was put at the interface by hand. The potentials have no explicit long-range electrostatics. PET-MAD's energies favour large dipoles more than r²SCAN's do, so it probably exaggerates differences between layers. The slab's free faces can set its gap. The melt's height is fixed by an assumed volume for each oxide, which the added thickness mostly repeats.", "note": "This is one small glass. Its step scatters from glass to glass by 0.6 to 1.2 V, depending on the layer, so only the mean of many is a prediction. A state's shares are as the DFT code divides it among the atoms, and another division would give other shares.", "zero_of_the_shifts": "The blank only adds HfO₂ to HfO₂, which should shift nothing, yet its vacuum step lies 0.26 ± 0.05 V from that of the stack with no layer, for an unknown cause. So the zero of these shifts is unsure by about that much, and those from the blank were mostly more negative than the measured ones.", "threshold_shift_of_all_cells_V": {"mean": -1.668, "standard_error": 0.107, "cells": 122, "mean_from_the_stack_with_no_layer": -1.406}, "r2SCAN": {"vacuum_step_hafnia_less_silica_eV": -0.678, "slab_gap_eV": 3.842, "highest_filled_state_shares": {"Si": 0.03, "O": 0.94, "Hf": 0.01, "Y": 0.0, "Rb": 0.01}, "lowest_empty_state_shares": {"Si": 0.01, "O": 0.47, "Hf": 0.5, "Y": 0.0, "Rb": 0.01}, "threshold_shift_V": -1.627, "largest_force_left_eV_per_angstrom": 0.072, "dopants": {"Rb": {"effective_coordination_number": 6.14, "oxygen_bond_angstrom": 2.983, "share_of_its_oxygens_on_Si": 0.81, "share_of_its_oxygens_on_Hf": 0.26}, "Y": {"effective_coordination_number": 4.33, "oxygen_bond_angstrom": 2.188, "share_of_its_oxygens_on_Si": 0.78, "share_of_its_oxygens_on_Hf": 0.22}}, "Si_O_Si_bridges": 42, "oxygens_on_one_Si": 12, "O_O_bonds": 0}, "structure_from_the_learned_potentials": {"cell_angstrom": [10.5, 10.5, 29.0], "elements": "Si O Si Si Si O O Si O O Si O O O O O Si O Si O O O O Si O Si Si O O O O Si O O O Si Si Si O O O Si Si Si Si O Si O O O O O O Si O O Si O O O O O O O O O Si O O Si O O Hf Hf O O O O Hf O Hf O O O O O O O Hf O O O O Hf Hf O O O Hf Hf O O Hf Hf O O O Hf O O O O O O O Hf Hf O Hf O O O O O O O O Hf O Hf O Hf Hf O O Hf O Hf O Hf O Hf Hf O Y O O O Rb O Rb Rb O O Rb Rb Rb Y", "tags": "00010100000110000111010101100011010000111011011010101100001101001110101121222121112211121121222212212221221122112221221111221112121121122122111111111111111111", "positions_angstrom": [[4.517, 4.554, 6.011], [3.075, 4.313, 6.704], [4.161, 9.939, 6.028], [6.771, 6.732, 10.75], [8.043, 7.101, 6.093], [4.336, 0.724, 10.012], [4.951, 3.144, 5.354], [3.866, 0.668, 8.509], [1.1, 3.578, 8.371], [8.564, 9.489, 8.459], [5.426, 1.963, 6.371], [9.931, 8.309, 10.562], [0.056, 0.707, 12.883], [9.339, 2.092, 8.099], [1.422, 2.11, 6.263], [8.844, 5.83, 5.497], [1.598, 0.598, 6.844], [9.611, 5.782, 14.007], [4.121, 1.184, 11.598], [7.372, 8.189, 10.286], [9.036, 8.365, 6.155], [3.912, 8.089, 13.562], [6.899, 2.22, 6.937], [0.388, 6.707, 14.239], [2.257, 0.732, 8.322], [4.716, 6.74, 13.043], [8.63, 9.178, 10.102], [7.51, 6.721, 7.591], [4.508, 1.939, 7.725], [8.569, 0.456, 6.202], [1.518, 6.871, 11.29], [0.641, 8.17, 11.638], [5.689, 4.797, 7.118], [2.878, 5.22, 17.066], [2.621, 10.382, 5.808], [6.006, 6.187, 7.89], [9.541, 4.578, 6.212], [8.461, 1.982, 6.718], [5.656, 7.24, 11.803], [5.893, 6.048, 9.484], [8.614, 2.428, 12.455], [9.264, 9.726, 6.992], [2.054, 5.656, 12.272], [1.471, 6.033, 16.881], [1.624, 3.633, 6.818], [2.485, 1.384, 11.815], [1.562, 0.252, 12.51], [5.227, 0.574, 5.556], [5.557, 6.051, 14.171], [0.638, 4.596, 5.953], [3.681, 5.679, 12.239], [5.017, 7.252, 7.169], [0.156, 8.022, 13.22], [3.92, 9.7, 13.8], [9.304, 4.631, 7.846], [4.519, 5.859, 5.02], [5.155, 7.275, 5.542], [0.322, 10.137, 7.037], [7.853, 5.727, 11.329], [4.552, 10.366, 12.443], [6.736, 7.377, 5.159], [2.338, 10.255, 13.874], [4.384, 8.617, 5.121], [4.37, 9.854, 7.667], [1.51, 9.511, 11.474], [9.643, 3.547, 10.221], [8.911, 0.867, 12.576], [8.979, 3.137, 5.696], [4.737, 10.26, 15.049], [10.008, 3.449, 8.731], [1.24, 4.36, 11.888], [8.124, 0.274, 13.858], [3.63, 2.871, 22.46], [1.855, 6.394, 19.987], [8.873, 1.46, 21.975], [3.632, 1.498, 23.934], [1.882, 3.989, 22.158], [3.614, 0.058, 20.054], [0.131, 2.874, 22.456], [7.111, 2.478, 20.129], [5.406, 1.131, 19.838], [7.044, 5.257, 20.256], [5.378, 1.46, 21.974], [3.627, 6.758, 23.905], [0.392, 4.846, 16.993], [0.246, 7.83, 20.344], [0.253, 0.008, 20.076], [1.885, 9.245, 22.146], [5.457, 6.33, 19.796], [1.547, 7.186, 18.125], [7.13, 4.319, 23.979], [5.513, 4.862, 18.224], [3.626, 4.316, 23.98], [0.133, 8.129, 22.426], [5.378, 5.467, 23.544], [8.878, 3.986, 22.164], [7.297, 9.237, 16.471], [3.636, 9.554, 23.964], [8.883, 0.204, 23.552], [0.131, 8.95, 18.701], [5.378, 3.986, 22.168], [0.132, 4.319, 23.973], [7.133, 8.125, 22.43], [3.688, 3.834, 18.484], [0.129, 6.758, 23.898], [5.376, 6.714, 21.952], [3.567, 2.619, 20.316], [8.715, 6.263, 19.859], [5.387, 9.243, 22.149], [1.882, 6.718, 21.948], [1.842, 2.682, 18.319], [5.37, 7.723, 18.327], [7.127, 1.5, 23.936], [0.134, 9.556, 23.964], [0.132, 1.5, 23.925], [8.935, 1.045, 19.841], [3.634, 8.126, 22.428], [7.127, 6.759, 23.907], [7.037, 3.418, 18.247], [3.492, 7.858, 20.224], [6.996, 2.55, 16.49], [8.605, 4.769, 18.379], [8.874, 6.715, 21.949], [7.137, 9.555, 23.97], [3.536, 5.279, 19.889], [0.193, 5.253, 19.895], [1.916, 9.908, 18.153], [1.882, 5.467, 23.537], [8.922, 7.612, 18.372], [7.127, 2.872, 22.461], [0.145, 2.542, 20.334], [7.195, 9.004, 18.415], [8.88, 5.466, 23.539], [9.059, 2.262, 18.249], [7.128, 7.767, 20.26], [5.385, 0.204, 23.553], [1.886, 1.462, 21.973], [10.404, 3.717, 18.557], [8.882, 9.244, 22.147], [1.885, 0.204, 23.55], [5.088, 2.383, 18.301], [1.903, 1.258, 19.844], [3.773, 9.118, 18.638], [7.172, 10.482, 19.931], [9.467, 4.395, 12.151], [4.89, 2.514, 11.871], [8.569, 10.48, 11.136], [1.786, 6.005, 13.831], [6.973, 2.579, 10.134], [5.363, 10.252, 18.24], [7.727, 8.091, 13.541], [3.466, 4.027, 9.938], [0.82, 7.096, 15.777], [9.079, 10.129, 18.285], [0.107, 0.819, 15.8], [4.329, 3.652, 14.387], [7.522, 6.027, 16.044], [6.688, 0.535, 15.557]]}, "structure_after_r2SCAN": {"cell_angstrom": [10.5, 10.5, 29.0], "elements": "Si O Si Si Si O O Si O O Si O O O O O Si O Si O O O O Si O Si Si O O O O Si O O O Si Si Si O O O Si Si Si Si O Si O O O O O O Si O O Si O O O O O O O O O Si O O Si O O Hf Hf O O O O Hf O Hf O O O O O O O Hf O O O O Hf Hf O O O Hf Hf O O Hf Hf O O O Hf O O O O O O O Hf Hf O Hf O O O O O O O O Hf O Hf O Hf Hf O O Hf O Hf O Hf O Hf Hf O Y O O O Rb O Rb Rb O O Rb Rb Rb Y", "tags": "00010100000110000111010101100011010000111011011010101100001101001110101121222121112211121121222212212221221122112221221111221112121121122122111111111111111111", "positions_angstrom": [[4.517, 4.554, 6.011], [3.075, 4.313, 6.704], [4.161, 9.939, 6.028], [6.65, 6.714, 10.759], [8.043, 7.101, 6.093], [4.338, 0.751, 10.002], [4.951, 3.144, 5.354], [3.866, 0.668, 8.509], [1.1, 3.578, 8.371], [8.564, 9.489, 8.459], [5.426, 1.963, 6.371], [9.707, 8.224, 10.622], [-0.111, 0.629, 12.814], [9.339, 2.092, 8.099], [1.422, 2.11, 6.263], [8.844, 5.83, 5.497], [1.598, 0.598, 6.844], [9.394, 5.628, 13.926], [3.956, 1.159, 11.565], [7.187, 8.177, 10.23], [9.036, 8.365, 6.155], [3.794, 8.082, 13.577], [6.899, 2.22, 6.937], [0.107, 6.593, 14.26], [2.257, 0.732, 8.322], [4.546, 6.7, 13.059], [8.472, 9.14, 10.097], [7.51, 6.721, 7.591], [4.508, 1.939, 7.725], [8.569, 0.456, 6.202], [1.189, 6.699, 11.382], [0.39, 8.056, 11.706], [5.689, 4.797, 7.118], [2.079, 4.772, 17.128], [2.621, 10.382, 5.808], [6.006, 6.187, 7.89], [9.541, 4.578, 6.212], [8.461, 1.982, 6.718], [5.512, 7.162, 11.816], [5.824, 6.014, 9.472], [8.406, 2.336, 12.447], [9.264, 9.726, 6.992], [1.85, 5.572, 12.4], [0.725, 5.657, 16.977], [1.624, 3.633, 6.818], [2.298, 1.26, 11.657], [1.386, 0.165, 12.416], [5.227, 0.574, 5.556], [5.346, 5.977, 14.192], [0.638, 4.596, 5.953], [3.462, 5.687, 12.282], [5.017, 7.252, 7.169], [-0.097, 7.956, 13.299], [3.762, 9.698, 13.727], [9.304, 4.631, 7.846], [4.519, 5.859, 5.02], [5.155, 7.275, 5.542], [0.322, 10.137, 7.037], [7.738, 5.71, 11.329], [4.37, 10.298, 12.341], [6.736, 7.377, 5.159], [2.168, 10.22, 13.793], [4.384, 8.617, 5.121], [4.37, 9.854, 7.667], [1.327, 9.345, 11.487], [9.634, 3.518, 10.219], [8.73, 0.778, 12.589], [8.979, 3.137, 5.696], [4.523, 10.393, 14.934], [10.008, 3.449, 8.731], [1.115, 4.213, 12.102], [7.995, 0.173, 13.903], [2.755, 2.361, 22.519], [1.002, 5.904, 20.063], [7.998, 0.95, 22.034], [2.757, 0.988, 23.993], [1.008, 3.479, 22.217], [2.728, -0.426, 20.16], [-0.744, 2.364, 22.514], [6.252, 2.02, 20.236], [4.528, 0.669, 19.886], [6.197, 4.781, 20.223], [4.504, 0.95, 22.033], [2.753, 6.248, 23.964], [-0.441, 4.553, 17.068], [-0.666, 7.325, 20.395], [-0.614, -0.464, 20.193], [1.01, 8.735, 22.205], [4.593, 5.891, 19.838], [0.792, 6.792, 18.233], [6.256, 3.809, 24.038], [4.611, 4.454, 18.289], [2.752, 3.806, 24.039], [-0.741, 7.618, 22.485], [4.504, 4.957, 23.603], [8.004, 3.476, 22.222], [6.549, 9.064, 16.528], [2.762, 9.044, 24.023], [8.009, -0.306, 23.611], [-0.745, 8.533, 18.802], [4.504, 3.476, 22.227], [-0.742, 3.809, 24.032], [6.258, 7.615, 22.489], [2.849, 3.361, 18.546], [-0.745, 6.248, 23.957], [4.501, 6.204, 22.011], [2.702, 2.125, 20.348], [7.875, 5.857, 19.888], [4.513, 8.733, 22.208], [1.008, 6.208, 22.007], [0.98, 2.226, 18.337], [4.497, 7.293, 18.383], [6.253, 0.99, 23.995], [-0.74, 9.046, 24.023], [-0.742, 0.99, 23.984], [8.057, 0.614, 19.903], [2.76, 7.616, 22.487], [6.253, 6.249, 23.966], [6.187, 3.103, 18.4], [2.65, 7.358, 20.316], [6.256, 2.472, 16.524], [7.812, 4.375, 18.427], [8.0, 6.205, 22.008], [6.262, 9.045, 24.028], [2.656, 4.786, 19.952], [-0.635, 4.765, 19.947], [1.039, 9.53, 18.236], [1.007, 4.957, 23.596], [8.069, 7.198, 18.382], [6.253, 2.362, 22.52], [-0.718, 2.076, 20.366], [6.296, 8.609, 18.403], [8.005, 4.956, 23.598], [8.171, 1.852, 18.322], [6.273, 7.292, 20.3], [4.511, -0.306, 23.612], [1.012, 0.952, 22.032], [9.569, 3.275, 18.594], [8.008, 8.734, 22.206], [1.011, -0.306, 23.609], [4.294, 1.951, 18.357], [1.029, 0.776, 19.896], [2.874, 8.643, 18.75], [6.289, 10.034, 19.947], [9.313, 4.288, 12.142], [4.658, 2.506, 11.924], [8.382, 10.431, 11.134], [1.585, 6.034, 13.932], [6.832, 2.582, 10.138], [4.429, 9.788, 18.325], [7.453, 7.963, 13.773], [3.38, 4.102, 9.993], [0.276, 6.818, 15.866], [8.231, 9.712, 18.392], [0.236, 0.392, 15.763], [4.119, 3.571, 14.52], [7.374, 5.395, 15.92], [6.45, 0.475, 15.589]]}, "run_times": ["melt and quench of 2 cells with the learned potential PET-MAD, 64 runs (158 atoms): 3,027 to 5,849 s each on 4 vCPUs (AMD EPYC).", "r²SCAN relaxation, 123 runs (158 atoms): 144 to 1,060 s each on 16 vCPUs (AMD EPYC, Intel Xeon).", "HSE06 single point, 4 runs (158 atoms): 428 to 952 s each on 16 vCPUs (AMD EPYC, Intel Xeon)."]}